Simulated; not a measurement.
{"formula": "Ca2ThPuN4", "space_group": "P2/m", "property": "orbital make-up of the electronic states", "method": {"name": "r²SCAN, with Löwdin's projections of the states", "program": "our DFT code", "known_error": "In our tests on 61 crystals, our DFT code and VASP agreed within 0.05 eV on a centre and 1 point on a share nine times in ten, but another choice of orbitals often changes a share by 10 to 60% of itself, and typically moves a centre by 0.1 eV, or by 0.3 for an early metal's d and 0.7 for a metal's p."}, "notes": ["Our DFT code projects the states on free atoms' orbitals, made orthogonal by Löwdin's method, and our own script averages over energy, so counts and shares are approximate.", "A shell's centre is the mean energy of the middle 80% of its filled states, over all its element's atoms, and its marks are the means around their 10% and 90% points. Its count includes its share of the bonds, so a formally empty shell has one too.", "What a shell has below the lowest energy that is counted, as in the 2s bands of N, O and F, is left out, so its count can be short.", "Energies are from the valence-band top, and states are counted down to −12 eV. A shell may have gaps between its marks, so its centre is a mean and needn't be a level. Weight in a distant band can pull a mark far out, and the centre too.", "In reality the 5f states of Pu are much changed by spin–orbit coupling and by correlation, which are left out, so their figures are only a rough guide.", "The shares of the highest filled and the lowest empty state are means over any states that are degenerate with them. Those within 0.3 eV can differ, since a flatter band nearby can outweigh that state.", "In reality the 5f states of Th and Pu are much changed by spin–orbit coupling and by correlation, which are left out, so their figures are only a rough guide.", "The rest of the states lies in shells that aren't named, such as most elements' outer s, or in no orbital, as between the atoms. Most metals' empty p shells aren't projected on, so their neighbours' counts and shares take in part of that weight.", "The empty d shell of Ca is projected on for the shares, and not for the counts.", "The d shells of Ca, Th and Pu are wide enough to take in part of the neighbours' states, so their weight in the filled states can be too high.", "The f shell of Th is empty in the free atom, so its count is mixed in from other states, and its weight in the filled states depends much on the projection.", "These states are calculated without spin–orbit coupling, which would split Th 5f and Th 6d.", "The remaining notes are on the crystal's structure and ground state.", "A partly filled 5f shell has several states in r²SCAN, and a calculation can end in one that is up to 0.1 eV per atom above the lowest, with another gap and another ranking of the magnetic orders.", "r²SCAN puts the filled 5f levels of plutonium too high and the empty ones too low, so the real gap may be much wider than r²SCAN's.", "r²SCAN can choose the wrong magnetic order, or give one to a crystal that really has none."], "caution": "The crystal's structure or ground state is in some doubt; see the notes after the results.", "structure": {"cell": {"a": 6.119, "b": 3.583, "c": 6.205, "beta": 109.92}, "sites": [["Ca", "1a", 0, 0, 0], ["Ca", "1f", 0, 0.5, 0.5], ["Th", "1e", 0.5, 0.5, 0], ["Pu", "1g", 0.5, 0, 0.5], ["N", "2m", 0.2726, 0, 0.7542], ["N", "2n", 0.2816, 0.5, 0.271]], "relaxed_in": "r²SCAN", "starting_structure": "a calculated one from the Alexandria database"}, "values": {"filled_shells": {"Th 6d": {"electrons_per_atom": 1.8, "centre_eV": -2.5, "lower_mark_eV": -4.0, "upper_mark_eV": -1.1}, "Th 5f": {"electrons_per_atom": 0.7, "centre_eV": -1.68, "lower_mark_eV": -5.2, "upper_mark_eV": -0.5}, "Pu 6d": {"electrons_per_atom": 1.7, "centre_eV": -2.56, "lower_mark_eV": -4.4, "upper_mark_eV": -1.2}, "Pu 5f": {"electrons_per_atom": 4.9, "centre_eV": -1.18, "lower_mark_eV": -2.5, "upper_mark_eV": -0.3}, "N 2p": {"electrons_per_atom": 4.2, "centre_eV": -2.01, "lower_mark_eV": -3.3, "upper_mark_eV": -0.8}}, "shares_within_0.3_eV_of_the_valence_band_top_percent": {"Pu 5f": 50, "N 2p": 34, "Ca 3d": 5, "Th 5f": 3, "Th 6d": 3, "Pu 6d": 1, "the rest": 4}, "shares_within_0.3_eV_of_the_conduction_band_bottom_percent": {"Pu 5f": 76, "N 2p": 7, "Ca 3d": 6, "Th 6d": 3, "Pu 6d": 3, "Th 5f": 1, "the rest": 2}, "shares_of_the_highest_filled_state_percent": {"N 2p": 56, "Pu 5f": 29, "Th 5f": 5, "Th 6d": 2, "Ca 3d": 2, "the rest": 6}, "shares_of_the_lowest_empty_state_percent": {"Pu 5f": 91, "Ca 3d": 4, "N 2p": 3, "the rest": 1}}, "ground_state": {"method": "r²SCAN", "program": "our DFT code", "energy_above_hull_meV_per_atom": 20, "magnetic_order": "antiferromagnetic", "kind_of_order_is_decided_in_this_method": false}, "notes_on_the_results": {"notes": ["The remaining notes are on the crystal's structure and ground state.", "The ground state's moments on plutonium are the spins alone, without the orbital moments that spin–orbit coupling brings. The real moments on plutonium, and their order, may be quite different, or they may vanish.", "The magnetic order is undecided, since the lowest states are too close to rank with confidence.", "The gap depends on the order: in r²SCAN and on the same k-points, another state, with a net moment of 4.0 μB per formula unit, has a gap that is 0.32 eV narrower."]}, "run_times": {"this_property": ["Our DFT code, r²SCAN single point with density of states, 2 runs (16 atoms, 96 k-points, 768-point k-mesh for the density of states, spin-polarised): 1.8 to 3.2 min each on 16 vCPUs (Intel Xeon).", "Of these, the runs added for the analysis of the shells (methods run: r²SCAN) used 29 vCPU-minutes.", "Of these, the runs added for the analysis of the band edges (methods run: r²SCAN) used 51 vCPU-minutes.", "A calculation may also rest on runs that weren't added for it."]}}